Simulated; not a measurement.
{"formula": "K6Na3GaSb4", "space_group": "P6_3/mmc", "property": "point defect", "of": {"defect": "K vacancy"}, "method": {"name": "HSE06 supercell at one k-point, with the atoms held where r²SCAN+rVV10 left them after a search in PBEsol, and corrected for its size", "program": "VASP 6.6.1, with our DFT code for the band gap and the permittivities, our DFT code for the step to the valence-band top, and pydefect 0.10.1 for the correction", "known_error": "This sort of defect wasn't checked systematically, but donors' levels deeper than 0.1 eV were 0.3 eV from measured ones on average, and anion vacancies' 0.5 eV; it binds localised holes less deeply than our study in r²SCAN, by up to 2 eV in the widest gaps. Any check of this hybrid's levels against measurement, here or in the notes, used r²SCAN's step from the supercell's highest filled level to the valence-band top. None was repeated with the hybrid's own step, which is used here. That step is calculated in our DFT code, and is taken to be the same in VASP."}, "notes": ["Charges from +1 to −1 were calculated, in a supercell of 56 atoms whose images lie 10.1 Å apart. There, at one mean-value k-point, away from Γ, VASP relaxed six defect structures with PBEsol, and then, with r²SCAN+rVV10, the best at each charge that the defect held. A relaxation stops, often at its first step in the second functional, once it is predicted to gain under 4 meV more in the first or 8 meV in the second, and that gain is counted. One that runs out of steps may have up to 50 meV left. The size correction (after Kumagai and Oba) uses a static permittivity of 9.8 to 12.2 by axis.", "The remaining notes are on the crystal's structure and ground state.", "Without spin–orbit coupling, a narrow gap in r²SCAN+rVV10 of a compound of Sb, Te, Hg or Tl can be too wide as well as too narrow."], "caution": "Some of these results are doubtful; see the notes after them.", "values": {"host_band_gap_eV": 1.38, "stable_charges": [0, -1], "further_charges_may_be_stable": true, "transition_levels": [{"charges": "0/-1", "above_valence_band_eV": null, "below_conduction_band_eV": null}]}, "structure": {"cell": {"a": 10.103, "c": 10.422}, "sites": [["K", "12k", 0.208, 0.416, 0.5384], ["Na", "6h", 0.1153, 0.2306, 0.25], ["Ga", "2c", "1/3", "2/3", 0.25], ["Sb", "2a", 0, 0, 0], ["Sb", "6h", 0.482, 0.964, 0.25]], "relaxed_in": "r²SCAN+rVV10", "starting_structure": "a calculated one from the Materials Project"}, "ground_state": {"method": "r²SCAN+rVV10", "program": "our DFT code", "energy_above_hull_meV_per_atom": 0, "magnetic_order": "none"}, "notes_on_the_results": {"notes": ["VASP then ran HSE06 on three of the defect's structures and on the perfect cell, with the atoms held. Those are the states that were stable in r²SCAN or might become so, and the hybrid hasn't tested any other charge. The valence-band top is the perfect cell's highest level, moved by HSE06's own step from its k-point to the true top, and the gap of 1.4 eV is HSE06's by our DFT code. These values leave out spin–orbit coupling, which narrows the ground state's gap by 0.07 eV. The step from the perfect cell's highest filled level to the valence-band top is 0.22 eV, by two HSE06 runs in our DFT code on r²SCAN+rVV10's structures: the perfect supercell at its one k-point, and the crystal's own cell on a k-mesh. Having only one k-point shifts that level, usually downwards through the exact exchange, and counting the step from it cancels that error.", "As the Fermi level rises through the gap, the defect's charge goes from 0 to −1. (0/−1) isn't settled: at a charge of 0, the study in r²SCAN, with self-interaction taken out, traps its hole, and the hybrid binds it less than that study does, and by under 0.6 eV if at all, on a structure from that study. It isn't known whether the defect can turn positive.", "Counting from the valence-band top, the study from r²SCAN+rVV10's energies, in the same gap, has (0/−1) at 0.56 eV. That study's energy at a charge of 0 isn't plain r²SCAN's, whose self-interaction tends to spread a carrier. The trapped hole's energy is taken from its orbital, as calculated in the same structure without that carrier.", "At a charge of −1, its 3 nearest Na (at first 3.42 to 3.85 Å away) move by 0.1 to 0.4 Å inwards, its 5 nearest Sb (at first 3.61 to 3.86 Å away) move about 0.1 Å outwards, its nearest Ga (at first 3.72 Å away) moves about 0.05 Å outwards, and its 4 nearest K (at first 3.73 to 3.80 Å away) move about 0.2 Å inwards.", "With self-interaction taken out, the study in r²SCAN traps a hole 0.56 eV from the valence-band top, at a charge of 0. Methods can differ by half an eV or more on such a carrier, even on one structure.", "These further numbers aren't settled. A state at a charge of 0 isn't counted, since a carrier is bound less than in r²SCAN with its self-interaction taken out. If it is counted, then by HSE06's own states, at 0 and −1, (0/−1) lies 0.23 eV above the valence-band top.", "No starting structure put a second hole into the first one's distortion, so a state with two may lie lower than any here, which would deepen its level or add one."]}, "run_times": {"this_property": ["Our DFT code, r²SCAN single point (28 atoms, 3×3×3 k-mesh): 24 s on 4 vCPUs (AMD EPYC).", "Our DFT code, r²SCAN single point (28 atoms, 4×4×4 k-mesh): 7 s on 16 vCPUs (AMD EPYC).", "Our DFT code, r²SCAN single point with band energies, 3 runs (28 atoms, 3×3×3 k-mesh): from 12 s (bands at 6 k-points) to 18 s (bands at 18 k-points) on 16 vCPUs (AMD EPYC), summing to 45 s.", "Our DFT code, r²SCAN single point with band energies (28 atoms, 3×3×3 k-mesh, bands at 4 k-points): 36 s on 4 vCPUs (AMD EPYC).", "Our DFT code, HSE06 single point with band energies (28 atoms, 2×2×2 k-mesh, bands at 1 k-point): 2.2 min on 32 vCPUs (AMD EPYC).", "Our DFT code, r²SCAN DFPT Γ-point phonons, permittivity and Born charges with their ground state (28 atoms, 3×3×3 k-mesh, 4×4×4 k-mesh for the density and further k-points of its own for the field's response): 5.2 min on 16 vCPUs (AMD EPYC).", "pydefect, finite-size charge corrections, 14 runs: 2 to 4 s each on 4 vCPUs, summing to 38 s.", "Our DFT code, HSE06 single point of the perfect supercell for the step to the valence-band top (56 atoms, 1 k-point): 12 s on 16 vCPUs (Intel Xeon).", "Our DFT code, HSE06 single point with band edges for the step to the valence-band top (28 atoms, 27 k-points): 21 s on 16 vCPUs (Intel Xeon).", "Its runs, timed or not, include those on the perfect crystal, and the semilocal search for the defect's structures."]}}